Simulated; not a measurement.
{"material": "amorphous Ge₂₄As₂₂S₂₉Se₂₅", "family": "selector and phase-change alloys", "design": {"base": "Ge", "second": "As", "second_percent": 22, "third": "S", "third_percent": 29, "fourth": "Se", "fourth_percent": 25}, "nominal_atomic_percent": {"As": 22.0, "Ge": 24.0, "S": 29.0, "Se": 25.0}, "method": "One cell of this glass, which learned potentials quenched from the melt and DFT then relaxed. One cell's values scatter about the glass's. The melts were cooled under a load, which was chosen to bring six trial glasses near their measured densities. So fast a quench leaves more disorder than a real glass has, and the composition may really crystallise or unmix. VASP then calculated the cells in r²SCAN+rVV10 at one k-point, without spin. A cell counts as relaxed if no force is over 0.15 eV/Å. A learned potential proposes how the ions follow a strain or a field, and directions in which it slides are pinned. That can leave one cell's modulus a fifth too high. The moduli are Voigt's averages, an upper bound. Neighbours are counted within 0.4 Å of the sum of their covalent radii but not across four-membered rings, and their means are over the atoms. The mean bond length averages each kind of bond's median. The formation energy is from the elements' crystals and molecules, whose runs had their own cutoff and k-meshes, with no correction. The electrons' responses are plain r²SCAN's. The spectrum is of independent electrons on a finer mesh, with the empty bands raised by HSE06's shift. Tauc's line is fitted where α is 100,000 to 400,000 per cm. The index is at 1550 nm, from that spectrum alone. The index leaves out the defects' absorption, below the Tauc gap or under 0.25 eV in r²SCAN. A nearly gapless cell's index can be a fifth from the others'.", "check_against_measurements": {"summary": "Against measurements on chalcogenide films and glasses, this method's mean error, and its root-mean-square error in a change, were: density 3% low and 4% (32 cases, and 1 with no value); Young's modulus 14% low and 20% (32 cases); index 7% high and 11% (18 cases); dielectric constant κ 4% high and 24% (8 cases, and 2 with no value); Tauc gap 22% low and 29% (27 cases). Over amorphous materials of all sorts, they were 1% high and 2% for 50 bond lengths, and 1% high and 13% for 53 coordination numbers. Between like materials the Tauc gap did no better than predicting no change. There were too few cases to judge dielectric constant κ. No formation energy or thermal conductivity was compared.", "properties": {"density": {"bar": "met", "least_change_taken_as_resolved": "10%"}, "Young's modulus": {"bar": "missed, with an error in a change of 20%, against a bar of 13% and 44% for predicting no change", "least_change_taken_as_resolved": "22%"}, "refractive index": {"bar": "missed, with an error in a change of 11%, against a bar of 3.5% and 22% for predicting no change", "least_change_taken_as_resolved": "13%"}, "mean bond length": {"bar": "missed, with an error in a change of 2.7% among films, against a bar of 2% and 22% for predicting no change", "least_change_taken_as_resolved": "4%"}, "mean coordination number": {"bar": "missed, with an error in a change of 13% (15% among films), against a bar of 10% and 69% for predicting no change", "least_change_taken_as_resolved": "17%"}}, "failed": {"Tauc gap, between like materials": "an error in a change of 29%, against a bar of 9% and 24% for predicting no change"}}, "atoms_in_the_cell": {"As": 22, "Ge": 24, "S": 29, "Se": 25}, "density_g_per_cm3": 3.771, "youngs_modulus_gpa": 21.018, "mean_coordination": 2.68, "mean_bond_length_angstrom": 2.35, "formation_energy_ev_per_atom": -0.161, "bulk_modulus_gpa": 15.289, "shear_modulus_gpa": 8.269, "failures": [], "structure_from_the_learned_potential": {"cubic_cell_side_angstrom": 13.946, "positions_angstrom": {"As": [[6.967, 4.388, 1.987], [3.043, 10.013, 12.488], [6.932, 2.216, 11.972], [7.921, 1.261, 0.205], [3.782, 9.396, 4.793], [13.197, 5.527, 12.649], [9.477, 9.839, 9.505], [3.906, 13.249, 11.87], [5.651, 6.734, 5.72], [6.12, 13.53, 0.134], [5.865, 12.315, 2.399], [3.679, 5.497, 6.542], [5.296, 6.792, 3.299], [1.836, 6.072, 5.042], [2.935, 7.534, 3.365], [4.962, 13.694, 9.684], [1.881, 11.981, 11.488], [7.195, 0.119, 10.657], [13.87, 8.401, 3.61], [1.561, 4.056, 3.548], [6.97, 12.157, 12.208], [1.179, 12.189, 13.918]], "Ge": [[6.768, 4.619, 6.122], [5.095, 7.543, 0.126], [7.938, 2.007, 5.75], [4.289, 4.733, 12.907], [8.77, 10.041, 2.894], [13.251, 0.561, 1.518], [11.645, 9.227, 10.535], [4.767, 7.471, 11.491], [10.844, 13.003, 7.791], [2.423, 11.152, 3.713], [13.71, 11.082, 8.183], [5.61, 11.431, 8.26], [1.398, 0.68, 3.767], [8.108, 8.471, 11.057], [0.051, 3.21, 10.672], [11.066, 7.257, 2.758], [9.772, 10.361, 13.473], [3.056, 1.545, 11.49], [12.543, 3.943, 1.799], [2.719, 9.204, 7.02], [10.32, 6.479, 9.34], [8.046, 12.356, 5.628], [13.124, 0.742, 8.243], [8.651, 3.615, 9.016]], "S": [[13.193, 0.072, 3.705], [11.728, 11.052, 7.198], [9.248, 10.582, 4.989], [0.485, 9.309, 7.026], [2.009, 2.413, 5.056], [6.132, 8.53, 10.013], [12.364, 7.227, 9.841], [2.745, 13.135, 4.715], [13.398, 10.603, 10.362], [4.599, 5.283, 10.797], [11.72, 0.64, 6.495], [10.599, 4.512, 8.382], [8.905, 7.822, 2.726], [3.348, 10.952, 8.241], [6.52, 2.215, 1.724], [13.256, 4.086, 3.884], [5.787, 2.601, 5.768], [4.944, 4.608, 2.911], [11.917, 7.866, 4.727], [8.911, 2.976, 11.169], [11.611, 2.013, 1.151], [8.684, 12.47, 7.754], [0.277, 4.522, 0.488], [0.839, 1.364, 11.658], [3.817, 2.618, 13.318], [10.234, 11.089, 1.606], [3.16, 6.185, 0.157], [6.647, 10.187, 2.301], [11.538, 9.192, 12.791]], "Se": [[2.583, 8.301, 10.922], [8.694, 0.275, 4.313], [12.809, 12.861, 13.824], [0.975, 13.134, 8.031], [9.018, 6.302, 11.3], [1.574, 1.295, 1.47], [8.485, 1.523, 8.0], [0.1, 2.91, 8.326], [10.514, 5.149, 1.789], [11.951, 3.665, 11.73], [8.823, 4.079, 5.017], [3.192, 7.169, 8.182], [0.075, 10.843, 3.446], [12.835, 8.073, 1.456], [9.389, 8.11, 7.885], [6.915, 5.078, 8.47], [3.762, 11.375, 1.654], [9.408, 12.279, 12.154], [11.563, 13.9, 9.871], [4.042, 1.994, 9.365], [5.726, 12.199, 5.896], [1.18, 5.197, 11.205], [7.784, 9.085, 13.342], [6.555, 5.319, 13.652], [1.09, 9.784, 13.87]]}}, "structure_relaxed_by_dft": {"cubic_cell_side_angstrom": 14.048, "positions_angstrom": {"As": [[6.953, 4.364, 1.98], [3.102, 10.131, 12.579], [6.909, 2.205, 11.988], [7.903, 1.276, 0.129], [3.818, 9.434, 4.836], [13.294, 5.548, 12.805], [9.517, 9.915, 9.601], [3.959, 13.345, 11.847], [5.667, 6.783, 5.777], [6.099, 13.594, 0.089], [5.898, 12.407, 2.375], [3.711, 5.516, 6.608], [5.33, 6.778, 3.343], [1.881, 6.107, 5.097], [2.964, 7.561, 3.409], [4.94, 13.868, 9.635], [1.898, 12.064, 11.597], [7.194, 0.123, 10.656], [14.011, 8.523, 3.608], [1.594, 4.092, 3.583], [6.958, 12.244, 12.224], [1.236, 12.297, 0.006]], "Ge": [[6.85, 4.686, 6.186], [5.17, 7.529, 0.108], [7.975, 2.037, 5.829], [4.292, 4.754, 12.972], [8.864, 10.158, 2.878], [13.41, 0.601, 1.561], [11.705, 9.326, 10.607], [4.811, 7.51, 11.568], [10.91, 13.05, 7.853], [2.508, 11.253, 3.736], [13.8, 11.142, 8.235], [5.661, 11.495, 8.322], [1.494, 0.698, 3.796], [8.17, 8.535, 11.155], [0.017, 3.186, 10.809], [11.187, 7.373, 2.736], [9.797, 10.486, 13.522], [3.054, 1.551, 11.573], [12.655, 4.003, 1.865], [2.761, 9.25, 7.066], [10.372, 6.527, 9.453], [8.136, 12.397, 5.666], [13.204, 0.694, 8.336], [8.656, 3.65, 9.114]], "S": [[13.403, 0.053, 3.744], [11.799, 11.088, 7.26], [9.436, 10.714, 4.961], [0.514, 9.407, 7.037], [2.054, 2.453, 5.096], [6.187, 8.574, 10.106], [12.415, 7.304, 9.969], [2.896, 13.256, 4.696], [13.508, 10.658, 10.414], [4.588, 5.324, 10.858], [11.781, 0.612, 6.585], [10.62, 4.544, 8.493], [9.019, 7.936, 2.647], [3.398, 10.995, 8.297], [6.478, 2.193, 1.659], [13.395, 4.176, 3.952], [5.828, 2.676, 5.849], [4.945, 4.596, 2.938], [12.026, 8.066, 4.696], [8.928, 2.982, 11.261], [11.746, 2.043, 1.243], [8.727, 12.555, 7.809], [0.293, 4.534, 0.519], [0.834, 1.328, 11.78], [3.835, 2.634, 13.389], [10.26, 11.26, 1.542], [3.212, 6.203, 0.182], [6.702, 10.276, 2.382], [11.627, 9.381, 12.876]], "Se": [[2.636, 8.398, 11.036], [8.669, 0.278, 4.378], [12.963, 12.988, 13.974], [0.965, 13.197, 8.067], [9.063, 6.356, 11.424], [1.633, 1.348, 1.507], [8.519, 1.54, 8.092], [0.037, 2.884, 8.46], [10.634, 5.225, 1.833], [12.022, 3.707, 11.847], [8.893, 4.103, 5.074], [3.167, 7.185, 8.232], [0.155, 10.966, 3.449], [12.971, 8.194, 1.449], [9.454, 8.161, 7.989], [6.938, 5.144, 8.536], [3.825, 11.345, 1.652], [9.393, 12.403, 12.186], [11.639, 13.918, 9.95], [4.015, 2.085, 9.467], [5.83, 11.999, 5.911], [1.158, 5.178, 11.318], [7.803, 9.207, 13.428], [6.57, 5.307, 13.72], [1.176, 9.872, 14.023]]}}, "run_times": ["melt and quench on a learned NEP in LAMMPS, and an anneal on PET-MAD-S 1.6, 6 runs (100 atoms): 1,397 to 1,428 s each on 4 vCPUs (AMD EPYC).", "r²SCAN+rVV10 relaxation in VASP, 6 runs (100 atoms): 329 to 1,919 s each on 16 vCPUs (AMD EPYC).", "r²SCAN response to a field in VASP, 4 runs (100 atoms): 1,949 to 3,004 s each on 16 vCPUs (AMD EPYC).", "r²SCAN+rVV10 force constants in VASP, 4 runs (100 atoms): 529 to 1,184 s each on 16 vCPUs (AMD EPYC, Intel Xeon).", "r²SCAN+rVV10 elastic constants in VASP, 6 runs (100 atoms): 561 to 1,494 s each on 16 vCPUs (AMD EPYC, Intel Xeon).", "HSE06 levels in VASP, 4 runs (100 atoms): 161 to 189 s each on 16 vCPUs (AMD EPYC, Intel Xeon).", "r²SCAN optical spectrum in VASP, 4 runs (100 atoms): 459 to 849 s each on 16 vCPUs (AMD EPYC)."]}